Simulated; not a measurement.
{"formula": "Cs6Ni5F16", "space_group": "Cmce", "property": "orbital make-up of the electronic states", "method": {"name": "r²SCAN+U (U = 2.4 eV on Ni), with Löwdin's projections of the states", "program": "our DFT code", "known_error": "In our tests on eleven compounds of Cr to Ni, VASP's U, which acts on other orbitals than our DFT code's, gave the d states 1 to 9 points more of the valence edge, in one made the lowest empty state another band's, and moved the d states' centre up by up to 0.4 eV and the anion's p down by up to 0.6 in the five where those were compared, while another choice of orbitals often changes a share by 10 to 60% of itself."}, "notes": ["Our DFT code projects the states on free atoms' orbitals, made orthogonal by Löwdin's method, and our own script averages over energy, so counts and shares are approximate.", "A shell's centre is the mean energy of the middle 80% of its filled states, over all its element's atoms, and its marks are the means around their 10% and 90% points. Its count includes its share of the bonds, so a formally empty shell has one too.", "What a shell has below the lowest energy that is counted, as in the 2s bands of N, O and F, is left out, so its count can be short.", "Energies are from the valence-band top, and states are counted down to −12 eV, or −17 for Cs 5p. A shell may have gaps between its marks, so its centre is a mean and needn't be a level. Weight in a distant band can pull a mark far out, and the centre too.", "The U lowers the filled states of the shell that it acts on and raises the empty ones, so these figures depend on its size.", "The shares of the highest filled and the lowest empty state are means over any states that are degenerate with them. Those within 0.3 eV can differ, since a flatter band nearby can outweigh that state.", "The rest of the states lies in shells that aren't named, such as most elements' outer s, or in no orbital, as between the atoms. Most metals' empty p shells aren't projected on, so their neighbours' counts and shares take in part of that weight.", "The empty d shell of Cs isn't projected on, so the other atoms' shares take in part of that weight.", "These states are calculated without spin–orbit coupling, which would split Cs 5p.", "The remaining notes are on the crystal's structure and ground state.", "In our tests on five chlorides and bromides, the gap in r²SCAN with a U was up to 1.5 eV too narrow. We have tested no fluoride, whose gap may be several eV too narrow.", "r²SCAN+U can choose the wrong magnetic order, or give one to a crystal that really has none."], "structure": {"cell": {"a": 6.186, "b": 14.548, "c": 21.438}, "sites": [["Cs", "8f", 0, 0.0753, 0.322], ["Cs", "8f", 0, 0.1273, 0.8366], ["Cs", "8f", 0, 0.1473, 0.5202], ["Ni", "4a", 0, 0, 0], ["Ni", "8f", 0, 0.1206, 0.0915], ["Ni", "8f", 0, 0.2379, 0.1886], ["F", "8e", 0.25, 0.2339, 0.25], ["F", "8f", 0, 0.0955, 0.1832], ["F", "8f", 0, 0.129, 0.6843], ["F", "8f", 0, 0.139, 0.998], ["F", "16g", 0.2121, 0.2184, 0.1146], ["F", "16g", 0.2147, 0.0204, 0.0687]], "relaxed_in": "r²SCAN+U (U = 2.4 eV on Ni)", "starting_structure": "a calculated one from the Materials Cloud three-dimensional crystals database, as copied in the data set Massive Atomic Diversity"}, "values": {"filled_shells": {"Cs 5p": {"electrons_per_atom": 6.0, "centre_eV": -5.63, "lower_mark_eV": -6.0, "upper_mark_eV": -4.1}, "Ni 3d": {"electrons_per_atom": 8.2, "centre_eV": -1.75, "lower_mark_eV": -4.6, "upper_mark_eV": -0.2}, "F 2p": {"electrons_per_atom": 5.8, "centre_eV": -2.5, "lower_mark_eV": -4.6, "upper_mark_eV": -0.7}}, "shares_within_0.3_eV_of_the_valence_band_top_percent": {"Ni 3d": 63, "F 2p": 36, "the rest": 1}, "shares_within_0.3_eV_of_the_conduction_band_bottom_percent": {"Ni 3d": 88, "F 2p": 10, "the rest": 3}, "shares_of_the_highest_filled_state_percent": {"Ni 3d": 62, "F 2p": 36, "the rest": 2}, "shares_of_the_lowest_empty_state_percent": {"Ni 3d": 87, "F 2p": 9, "the rest": 3}}, "ground_state": {"method": "r²SCAN+U", "program": "our DFT code", "energy_above_hull_meV_per_atom": 3, "magnetic_order": "antiferromagnetic"}, "notes_on_the_results": {"notes": ["The highest energy at which Cs 5p holds most of the states is −5.26 eV, and the next band begins 0.15 eV above that."]}, "run_times": {"this_property": ["Our DFT code, r²SCAN+U single point with density of states (54 atoms, 75 k-points, 300-point k-mesh for the density of states, spin-polarised): 15 min on 16 vCPUs (AMD EPYC)."]}}